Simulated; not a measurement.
{"formula": "CsNpTe2Cl", "space_group": "P2_1/m", "property": "magnetic ground state among collinear orders", "method": {"name": "r²SCAN+rVV10", "program": "dft", "known_error": "On compounds of Ce, Yb and the actinides in our tests, it told rightly whether a magnet has a net moment or is an antiferromagnet in 29 of 41, and gave moments to 30 of 43 that have no magnetic order."}, "notes": ["The moments are spins alone, and a site's is that within a sphere whose radius is about 0.4 of its atom's shortest bond.", "A label such as Te2 counts that element's sites, in the structure's order.", "The values with spin–orbit coupling rest on a further run, with no atom moved and the spins started along c. All the others leave it out. A small change in an actinide's spin doesn't show that the coupling matters little.", "A partly filled 5f shell has several states in r²SCAN, and a calculation can end in one that is up to 0.1 eV per atom above the lowest, with another gap and another ranking of the magnetic orders.", "The moments on neptunium are the spins alone, without the orbital moment, which opposes the spin and is usually as large or larger. The real moments on neptunium, and their order, may be quite different, or they may vanish.", "The fillings of the 5f orbitals in these states weren't compared, so some of the difference between them may not be a coupling of the spins.", "r²SCAN puts the filled 5f levels of neptunium too high and the empty ones too low, so the real gap may be much wider than r²SCAN's.", "With spin–orbit coupling a gap in r²SCAN+rVV10 is usually too narrow, so it needn't be nearer the real one than the gap without."], "caution": "Some of these results are doubtful; see the notes after them.", "structure": {"cell": {"a": 9.508, "b": 4.497, "c": 9.644, "beta": 108.45}, "sites": [["Cs", "2e", 0.175, 0.25, 0.2931], ["Np", "2e", 0.3508, 0.25, 0.8079], ["Te", "2e", 0.5978, 0.25, 0.377], ["Te", "2e", 0.6915, 0.25, 0.9868], ["Cl", "2e", 0.0703, 0.25, 0.6606]], "relaxed_in": "r²SCAN+rVV10", "starting_structure": "a calculated one from the Alexandria database"}, "values": {"magnetic_order": "antiferromagnetic", "kind_of_order_is_decided_in_this_method": true, "net_moment_μB_per_formula_unit": 0.0, "site_moments_μB": {"Np": [3.08, -3.08], "Te2": [0.03, -0.03]}, "with_spin_orbit": {"sizes_of_spin_moments_μB": {"Np": 2.89}}, "without_it_on_the_same_k_points": {"sizes_of_spin_moments_μB": {"Np": 3.08}}, "list_of_orders": [{"order": "the ground state's order (spins opposed in half of the Np–Np pairs at 4.44 Å, all at 4.48 Å, half at 7.74 Å and half at 7.81 Å)", "energy_meV_per_magnetic_atom": -62}, {"order": "spins opposed in none of the Np–Np pairs at 4.44 Å, none at 4.48 Å, all at 7.74 Å and all at 7.81 Å", "energy_meV_per_magnetic_atom": -2.9}, {"order": "spins opposed in none of the Np–Np pairs at 4.44 Å, none at 4.48 Å, all at 7.74 Å and none at 7.81 Å", "energy_meV_per_magnetic_atom": -2.4}, {"order": "spins opposed in none of the Np–Np pairs at 4.44 Å, none at 4.48 Å, none at 7.74 Å and all at 7.81 Å", "energy_meV_per_magnetic_atom": 0.0}, {"order": "parallel spins", "energy_meV_per_magnetic_atom": 0}, {"order": "spins opposed in all of the Np–Np pairs at 4.44 Å, none at 4.48 Å, none at 7.74 Å and all at 7.81 Å", "energy_meV_per_magnetic_atom": 61}]}, "ground_state": {"method": "r²SCAN+rVV10", "program": "dft", "energy_above_hull_meV_per_atom": 116}, "notes_on_the_results": {"notes": ["By their coarse meshes of k-points, the list's energies can be several meV off.", "The crystal's relaxation moved far from the starting structure.", "Spins are opposed in 3/4 of the Np–Np pairs at 4.49 Å. The spins form alternating (210) layers, 3.2 Å apart.", "This is the lowest state found from 14 collinear starts. The list's distances and energies, per Np, are from rougher runs with fewer k-points, on the structure relaxed from parallel spins. With the two compared states relaxed and with the full k-points, this state lies 69 meV per Np below parallel spins. The list leaves out further states, from +67 up. In the list, the states at −2.9, −2.4, 0.0, 0 and +61 are metals."]}}